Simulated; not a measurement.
{"formula": "ErCo2Si2", "space_group": "I4/mmm", "property": "surface energy and work function", "of": {"face": "(0 0 1)", "termination": "half a plane of Er, with Si at 1.24 Å beneath it as cut"}, "method": {"name": "r²SCAN on a slab", "program": "our DFT code", "known_error": "In our r²SCAN tests, work functions were 0.2 eV too low on average and up to 0.7 (37 faces of 16 crystals), and five elements' mean surface energies within 21% of measurement; compounds' are untested."}, "notes": ["The slab has no spin, so any moment that Co would take up at the face is left out.", "The surface stress is rough: in our test on one face of a metal, it went from 0.8 to 1.9 N/m with the mesh and the thickness.", "The cut leaves half of one plane on each side, and a face that ends in a whole plane can have very different values.", "The cut breaks 27.3 Er–Co (3.08 Å), 27.3 Er–Si (2.98 Å) and 6.8 Si–Si (2.48 Å) bonds per nm², for the two new faces together.", "The slab is bare and stoichiometric. A learned potential (PET-OMat) chose its cut and starting positions, from which r²SCAN relaxed it. A reconstruction may have been missed, and no other thickness was tried.", "The remaining notes are on the crystal's structure and ground state.", "Er is calculated as trivalent, with its 4f electrons held in the core, so their moment and levels are left out. Its PAW file is pslibrary's, regenerated with an added f projector that was set by agreement with VASP."], "structure": {"cell": {"a": 3.828, "c": 9.656}, "sites": [["Er", "2a", 0, 0, 0], ["Co", "4d", 0, 0.5, 0.25], ["Si", "4e", 0, 0, 0.3718]], "relaxed_in": "r²SCAN", "starting_structure": "a measured one from the Crystallography Open Database", "slab": {"atoms": 30, "thickness_A": 14.5, "surface_cell": {"a": 3.83, "b": 7.66, "gamma": 90.0}}}, "values": {"surface_energy_J_per_m2": 2.02, "work_function_eV": 2.86, "tensile_surface_stress_averaged_over_directions_N_per_m": 0.9, "outer_atoms_move_out_from_slab_middle_A": {"Er": -0.38}}, "ground_state": {"method": "r²SCAN", "program": "our DFT code", "energy_above_hull_meV_per_atom": 0, "magnetic_order_without_4f_moments": "none"}, "notes_on_the_results": {"notes": ["Another cut of this face gives 1.9 J/m², as the mean of its two sides."]}, "run_times": {"this_property": ["The learned potential PET-OMat, first guess at the structure, which DFT may not use (5 atoms): 9 s on 4 vCPUs (Intel Xeon).", "The learned potential PET-OMat, screening and relaxations of candidate slabs, 3 runs (at most 112 atoms): from 48 s (1 face) to 2.7 min (13 faces) on 16 vCPUs (AMD EPYC), summing to 4.3 min.", "Our DFT code, r²SCAN relaxation in a fixed cell, 3 runs (cell with vacuum, 5 steps): from 29 s (15 atoms, 100 k-points) to 3.9 min (30 atoms, 50 k-points) on 4 vCPUs, summing to 6.8 min.", "Our DFT code, r²SCAN relaxation in a fixed cell, 2 runs (cell with vacuum): 45 s (20 atoms, 100 k-points, 5 steps) and 1.7 min (40 atoms, 40 k-points, 6 steps) on 16 vCPUs (Intel Xeon).", "Our DFT code, r²SCAN single point, 7 runs: from 34 s (5 atoms, 3,150 k-points) to 3.0 min (30 atoms, 120 k-points, cell with vacuum) on 4 vCPUs (Intel Xeon), summing to 11 min.", "Our DFT code, r²SCAN single point, 3 runs: from 37 s (10 atoms, 1,710 k-points) to 97 s (20 atoms, 225 k-points, cell with vacuum) on 16 vCPUs (Intel Xeon), summing to 3.4 min.", "Together these used 4.0 vCPU-hours.", "These runs were for 5 cuts of its faces together."]}}